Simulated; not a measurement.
{"material": "amorphous SiO₂/largely crystalline HfO₂ with an oxide layer of 75% Te and 25% Sr", "family": "dipole layers between amorphous silica and largely crystalline hafnia", "design": {"dopant": "Sr", "codopant": "Te", "share": 75}, "added_cations_1e14_per_cm2": {"Sr": 1.81, "Te": 5.44}, "method": "Learned potentials made this structure. NEP89 quenched the two films, and PET-MAD relaxed them, and then, with every mass set to 25 u, melted the middle of the stack at 5000 K, held it at 3200 K for 4.5 ps, cooled it to 1400 K in 9 ps and then to 100 K, and relaxed it. r²SCAN at 500 eV (PAW, Γ point, dipole correction) then relaxed it for up to 12 steps, towards 0.12 eV/Å. Atoms tagged 0 stayed where the potentials put them, and those tagged 2 moved as one body. The undoped stacks' and crystalline oxides' values were calculated beforehand in the DFT code, with the same PAW files. A threshold shift is the vacuum step of a blank, which is the same stack with a layer of HfO₂, less this stack's.", "check_against_measurements": "This method missed its check: for six elements, differences between mean shifts were 0.32 V off, where 0.25 was allowed and predicting no change gives 0.44. That supports a large change's direction, and not its size. The other quantities are unchecked. Measured with Sr alone, in other stacks: the most negative of five caps of unknown dose (Kirsch et al., Applied Physics Letters, 2008), whose shifts were 0.25 to 0.6 V in size (Sivasubramani et al., VLSI Symposium 2007). No measured shift was compared for Te.", "limits": "There is no silicon channel, gate metal or fixed charge, and the layer was put at the interface by hand. The potentials have no explicit long-range electrostatics. PET-MAD's energies favour large dipoles more than r²SCAN's do, so it probably exaggerates differences between layers. The slab's free faces can set its gap. The melt's height is fixed by an assumed volume for each oxide, which the added thickness mostly repeats.", "note": "This is one small glass. Its step scatters from glass to glass by 0.6 to 1.2 V, depending on the layer, so only the mean of many is a prediction. A state's shares are as the DFT code divides it among the atoms, and another division would give other shares.", "zero_of_the_shifts": "The blank only adds HfO₂ to HfO₂, which should shift nothing, yet its vacuum step lies 0.26 ± 0.05 V from that of the stack with no layer, for an unknown cause. So the zero of these shifts is unsure by about that much, and those from the blank were mostly more negative than the measured ones.", "threshold_shift_of_all_cells_V": {"mean": -0.873, "standard_error": 0.079, "cells": 127, "mean_from_the_stack_with_no_layer": -0.61}, "r2SCAN": {"vacuum_step_hafnia_less_silica_eV": -2.058, "slab_gap_eV": 2.508, "highest_filled_state_shares": {"O": 0.94, "Si": 0.04, "Hf": 0.0, "Te": 0.0, "Sr": 0.02}, "lowest_empty_state_shares": {"O": 0.49, "Si": 0.0, "Hf": 0.16, "Te": 0.35, "Sr": 0.0}, "threshold_shift_V": 0.356, "largest_force_left_eV_per_angstrom": 0.118, "dopants": {"Sr": {"effective_coordination_number": 3.96, "oxygen_bond_angstrom": 2.444, "share_of_its_oxygens_on_Si": 0.6, "share_of_its_oxygens_on_Hf": 0.3}, "Te": {"effective_coordination_number": 3.57, "oxygen_bond_angstrom": 1.963, "share_of_its_oxygens_on_Si": 0.27, "share_of_its_oxygens_on_Hf": 0.64}}, "Si_O_Si_bridges": 42, "oxygens_on_one_Si": 12, "O_O_bonds": 0}, "structure_from_the_learned_potentials": {"cell_angstrom": [10.5, 10.5, 30.0], "elements": "O O O O O Si Si Si Si O Si Si O O O O O O O O Si Si O O Si Si O O O O Si O O Si Si O O Si O O Si Si Si Si O Si O O O O O O Si Si O O O Si O O O O O Si O O O O O Si O O Hf O Hf Hf Hf Hf O O O O O O O O O O O Hf O O O O O O O O O O O O O O Hf Hf Hf O O O O O Hf Hf Hf O O O O O Hf Hf Hf Hf Hf Hf O Hf O Hf Hf O O O O O Hf Hf O O Hf O O O O Te Sr O O O O O O O O O Te O Sr O Te Te Te O Te O", "tags": "0110100111100100111001010110001111000011111110111000011100000000001110012211112111212112212221211212122112122121212112121221222211221111212221121111111111111111111111", "positions_angstrom": [[1.5, 6.109, 8.696], [0.853, 3.458, 14.081], [8.68, 8.954, 11.533], [9.453, 1.032, 5.369], [8.13, 1.462, 18.334], [4.208, 8.184, 6.374], [9.647, 2.476, 6.164], [9.997, 9.44, 10.73], [7.016, 0.064, 14.839], [3.834, 9.518, 10.708], [8.137, 4.634, 9.554], [3.072, 6.487, 8.563], [7.533, 4.379, 8.065], [1.837, 4.349, 10.792], [8.498, 3.562, 5.751], [2.8, 2.696, 7.688], [2.38, 1.767, 9.989], [2.78, 2.535, 12.44], [5.041, 7.736, 12.145], [9.347, 2.106, 7.727], [7.524, 4.675, 6.479], [1.319, 2.197, 13.047], [7.769, 8.031, 7.808], [4.364, 3.479, 10.446], [6.704, 9.218, 7.838], [0.036, 6.772, 9.025], [3.395, 9.75, 13.845], [3.265, 4.152, 5.604], [8.193, 6.123, 6.094], [9.105, 8.671, 5.568], [2.801, 3.116, 10.85], [6.19, 2.967, 12.202], [0.259, 2.196, 11.823], [6.72, 1.463, 12.099], [9.963, 10.041, 5.88], [0.976, 9.902, 5.361], [5.645, 8.907, 6.653], [2.952, 1.328, 8.553], [6.013, 0.648, 10.92], [7.821, 1.149, 15.742], [5.44, 6.494, 13.154], [3.713, 7.987, 11.265], [9.298, 2.828, 11.607], [5.564, 4.159, 11.298], [0.101, 8.086, 9.981], [2.338, 2.895, 6.132], [8.326, 1.592, 12.035], [3.587, 6.878, 10.07], [6.785, 4.86, 10.447], [3.351, 7.867, 7.727], [0.69, 3.065, 5.999], [9.98, 10.101, 7.503], [4.397, 5.188, 6.242], [5.046, 10.285, 9.959], [5.929, 9.136, 9.248], [4.902, 5.184, 12.337], [5.934, 4.643, 6.039], [2.359, 10.478, 5.976], [3.961, 5.355, 7.81], [3.424, 9.337, 5.554], [2.252, 0.192, 7.608], [2.692, 1.472, 5.382], [4.458, 0.77, 8.816], [8.807, 7.499, 6.701], [10.143, 7.243, 7.564], [4.354, 6.725, 5.627], [2.366, 7.861, 12.201], [9.334, 5.779, 9.593], [8.874, 3.304, 10.13], [9.003, 0.622, 8.284], [7.481, 0.161, 7.854], [0.705, 9.949, 11.719], [3.958, 4.967, 24.21], [5.108, 3.216, 24.635], [7.717, 7.279, 19.358], [2.073, 10.23, 18.155], [8.417, 7.916, 13.165], [0.586, 8.364, 20.355], [10.358, 3.225, 24.639], [8.242, 5.332, 19.589], [0.442, 0.984, 18.562], [1.275, 3.424, 21.037], [2.666, 3.223, 24.586], [5.574, 10.173, 15.555], [5.428, 4.967, 22.821], [2.89, 8.901, 19.546], [1.183, 6.573, 20.98], [5.427, 8.469, 22.818], [10.354, 10.224, 24.634], [6.644, 2.354, 17.387], [7.912, 10.223, 24.584], [7.954, 8.472, 22.627], [5.429, 1.47, 22.816], [9.388, 2.603, 20.538], [2.663, 10.22, 24.581], [5.346, 1.993, 18.819], [2.998, 7.461, 16.873], [2.707, 1.475, 22.626], [8.732, 9.492, 17.427], [2.705, 8.474, 22.622], [1.27, 0.862, 13.934], [5.105, 10.219, 24.631], [5.103, 6.717, 24.634], [9.225, 4.126, 12.622], [2.262, 5.007, 20.124], [1.293, 10.225, 23.108], [0.62, 1.604, 20.414], [7.956, 4.971, 22.629], [10.354, 6.722, 24.635], [2.69, 1.18, 19.646], [7.911, 6.726, 24.584], [0.203, 4.776, 19.184], [6.547, 3.219, 23.109], [4.49, 1.609, 20.473], [1.296, 3.226, 23.11], [5.887, 8.092, 18.875], [6.403, 6.668, 20.972], [7.958, 1.475, 22.628], [5.195, 10.23, 20.87], [7.915, 3.223, 24.586], [9.342, 4.886, 17.507], [3.956, 8.468, 24.207], [9.206, 8.472, 24.212], [9.549, 4.464, 20.804], [6.542, 6.719, 23.11], [9.209, 4.972, 24.213], [2.662, 6.724, 24.577], [3.961, 1.469, 24.21], [6.412, 0.694, 13.48], [9.487, 0.961, 17.095], [6.544, 10.22, 23.109], [0.177, 8.474, 22.822], [6.302, 3.347, 21.024], [0.831, 10.214, 21.034], [3.86, 3.713, 20.491], [3.934, 6.282, 20.467], [9.21, 1.474, 24.213], [4.612, 8.353, 20.404], [0.179, 1.478, 22.823], [2.707, 4.969, 22.624], [1.292, 6.723, 23.106], [0.68, 8.469, 18.363], [9.175, 8.162, 20.243], [0.177, 4.973, 22.82], [0.605, 10.093, 16.486], [5.439, 4.88, 20.188], [5.309, 7.916, 16.376], [7.848, 9.206, 14.623], [8.682, 6.886, 17.578], [5.206, 2.262, 15.958], [9.967, 2.97, 16.588], [9.459, 0.208, 9.804], [4.795, 6.58, 14.596], [10.164, 7.323, 13.496], [2.855, 4.956, 18.218], [9.204, 5.131, 15.32], [10.055, 8.347, 16.74], [3.363, 0.224, 16.782], [1.087, 5.673, 12.514], [7.069, 6.506, 13.182], [9.404, 3.455, 14.593], [2.433, 5.737, 16.532], [4.076, 0.934, 15.147], [0.598, 6.0, 16.851], [1.577, 9.368, 13.418], [7.461, 4.113, 17.333]]}, "structure_after_r2SCAN": {"cell_angstrom": [10.5, 10.5, 30.0], "elements": "O O O O O Si Si Si Si O Si Si O O O O O O O O Si Si O O Si Si O O O O Si O O Si Si O O Si O O Si Si Si Si O Si O O O O O O Si Si O O O Si O O O O O Si O O O O O Si O O Hf O Hf Hf Hf Hf O O O O O O O O O O O Hf O O O O O O O O O O O O O O Hf Hf Hf O O O O O Hf Hf Hf O O O O O Hf Hf Hf Hf Hf Hf O Hf O Hf Hf O O O O O Hf Hf O O Hf O O O O Te Sr O O O O O O O O O Te O Sr O Te Te Te O Te O", "tags": "0110100111100100111001010110001111000011111110111000011100000000001110012211112111212112212221211212122112122121212112121221222211221111212221121111111111111111111111", "positions_angstrom": [[1.5, 6.109, 8.696], [0.758, 3.278, 14.151], [8.61, 8.825, 11.414], [9.453, 1.032, 5.369], [8.054, 0.828, 18.441], [4.208, 8.184, 6.374], [9.647, 2.476, 6.164], [9.935, 9.384, 10.683], [6.814, -0.058, 14.784], [3.772, 9.458, 10.682], [8.091, 4.637, 9.568], [3.072, 6.487, 8.563], [7.533, 4.379, 8.065], [1.767, 4.298, 10.859], [8.498, 3.562, 5.751], [2.8, 2.696, 7.688], [2.35, 1.738, 9.987], [2.697, 2.432, 12.454], [4.921, 7.697, 12.221], [9.347, 2.106, 7.727], [7.524, 4.675, 6.479], [1.238, 2.076, 13.049], [7.769, 8.031, 7.808], [4.294, 3.465, 10.46], [6.704, 9.218, 7.838], [0.028, 6.747, 9.016], [3.252, 9.621, 13.873], [3.265, 4.152, 5.604], [8.193, 6.123, 6.094], [9.105, 8.671, 5.568], [2.743, 3.072, 10.881], [6.199, 2.978, 12.12], [0.166, 2.127, 11.834], [6.613, 1.44, 12.125], [9.963, 10.041, 5.88], [0.976, 9.902, 5.361], [5.645, 8.907, 6.653], [2.952, 1.328, 8.553], [5.894, 0.572, 11.002], [7.592, 0.85, 15.89], [5.295, 6.436, 13.223], [3.643, 7.94, 11.268], [9.18, 2.72, 11.647], [5.507, 4.169, 11.274], [0.108, 8.067, 9.952], [2.338, 2.895, 6.132], [8.226, 1.453, 12.018], [3.594, 6.832, 10.074], [6.716, 4.908, 10.424], [3.351, 7.867, 7.727], [0.69, 3.065, 5.999], [9.98, 10.101, 7.503], [4.397, 5.188, 6.242], [4.992, 10.242, 9.956], [5.919, 9.128, 9.248], [4.822, 5.141, 12.348], [5.934, 4.643, 6.039], [2.359, 10.478, 5.976], [3.961, 5.355, 7.81], [3.424, 9.337, 5.554], [2.252, 0.192, 7.608], [2.692, 1.472, 5.382], [4.458, 0.77, 8.816], [8.807, 7.499, 6.701], [10.143, 7.243, 7.564], [4.354, 6.725, 5.627], [2.258, 7.797, 12.162], [9.321, 5.755, 9.6], [8.778, 3.3, 10.201], [9.003, 0.622, 8.284], [7.481, 0.161, 7.854], [0.61, 9.889, 11.717], [3.681, 4.263, 24.354], [4.831, 2.512, 24.779], [7.494, 6.622, 19.484], [1.88, 9.519, 18.246], [8.276, 7.829, 13.067], [0.326, 7.692, 20.469], [10.081, 2.521, 24.783], [8.095, 4.724, 19.77], [0.274, 0.348, 18.63], [1.041, 2.728, 21.174], [2.389, 2.519, 24.73], [5.399, 9.876, 15.425], [5.152, 4.263, 22.965], [2.631, 8.18, 19.695], [0.867, 5.866, 21.11], [5.151, 7.764, 22.963], [10.078, 9.52, 24.778], [6.518, 1.764, 17.598], [7.636, 9.519, 24.729], [7.678, 7.768, 22.771], [5.152, 0.766, 22.96], [9.172, 1.931, 20.684], [2.387, 9.516, 24.726], [5.236, 1.191, 19.023], [2.681, 7.006, 17.014], [2.431, 0.771, 22.771], [8.509, 8.958, 17.196], [2.429, 7.77, 22.766], [1.138, 0.719, 13.912], [4.828, 9.515, 24.776], [4.826, 6.013, 24.778], [9.085, 3.926, 12.771], [2.03, 4.329, 20.285], [1.017, 9.521, 23.253], [0.398, 0.912, 20.5], [7.68, 4.267, 22.774], [10.077, 6.017, 24.779], [2.488, 0.459, 19.76], [7.635, 6.022, 24.729], [0.029, 4.048, 19.293], [6.27, 2.515, 23.253], [4.27, 0.903, 20.609], [1.02, 2.522, 23.255], [5.642, 7.442, 19.023], [6.162, 5.962, 21.102], [7.681, 0.77, 22.772], [4.937, 9.518, 21.064], [7.638, 2.519, 24.73], [9.184, 4.282, 17.632], [3.679, 7.764, 24.352], [8.93, 7.768, 24.357], [9.377, 3.786, 20.939], [6.266, 6.015, 23.254], [8.933, 4.267, 24.358], [2.385, 6.02, 24.722], [3.684, 0.765, 24.354], [6.254, 0.835, 13.575], [9.352, 0.429, 17.123], [6.268, 9.516, 23.253], [-0.099, 7.77, 22.967], [6.062, 2.722, 21.16], [0.563, 9.531, 21.161], [3.631, 3.02, 20.588], [3.711, 5.586, 20.703], [8.933, 0.77, 24.358], [4.363, 7.658, 20.548], [-0.097, 0.774, 22.967], [2.43, 4.265, 22.769], [1.015, 6.019, 23.25], [0.37, 7.894, 18.484], [8.903, 7.583, 20.352], [-0.099, 4.269, 22.965], [0.485, 9.474, 16.558], [5.197, 4.217, 20.312], [4.942, 7.742, 16.517], [7.763, 9.227, 14.382], [8.549, 6.326, 17.751], [4.955, 1.792, 16.286], [9.842, 2.434, 16.652], [9.436, 0.194, 9.803], [4.586, 6.481, 14.637], [9.969, 7.19, 13.553], [2.703, 4.498, 18.411], [8.953, 4.643, 15.498], [9.871, 7.757, 16.775], [3.31, -0.545, 16.944], [0.942, 5.574, 12.569], [6.917, 6.45, 13.293], [9.331, 3.08, 14.627], [2.296, 5.227, 16.71], [3.798, 0.551, 15.407], [0.467, 5.338, 16.961], [1.437, 9.25, 13.376], [7.318, 3.518, 17.585]]}, "run_times": ["melt and quench of 2 cells with the learned potential PET-MAD, 64 runs (166 atoms): 2,461 to 4,590 s each on 4 vCPUs (AMD EPYC, Intel Xeon).", "r²SCAN relaxation, 128 runs (166 atoms): 135 to 1,340 s each on 16 vCPUs (AMD EPYC, Intel Xeon).", "HSE06 single point, 3 runs (166 atoms): 553 to 999 s each on 16 vCPUs (AMD EPYC, Intel Xeon)."]}